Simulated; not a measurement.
{"formula": "La2NiAu3", "space_group": "Pmm2", "property": "optical response and colour of a metal", "method": {"name": "r²SCAN", "program": "dft", "known_error": "In our tests on 21 metals, its reflectance near 633 nm missed the measured one by 4 percentage points in the median, but by 19 to 28 in copper, TiN and AuAl₂, and in an earlier test by 38 in VN."}, "notes": ["The spectrum is that of independent particles, without local fields or spin–orbit coupling. The free electrons' damping isn't calculated, but taken as 0.1 eV. The transitions between bands are smeared by 0.1 eV, and their lifetimes, which would smooth peaks and dips, are left out.", "A reflectance is a flat surface's at normal incidence, and the colour is that of its mirror reflection in daylight. They and ε are means over polarisations. The film is free-standing and has that mean ε, and the sunlight is AM1.5G. The sphere is far smaller than the wavelength, and a value for a range is a mean over photon energy.", "r²SCAN puts the filled d bands of Au too high, so any transitions from them begin too low, in a true metal by some tenths of an eV. r²SCAN misplaces the f levels of La, so the transitions from or to them are unreliable.", "The lowest plasmon is taken as the first energy at which ε₁ rises through zero with an ε₂ under 2, or under 5 if that zero is sharp. The strongest peak of energy loss can lie far higher. Over 8 eV ε₁ often grazes zero, so the plasmon can be many eV wide, and another zero could have counted. Its energy hasn't been tested against measurement."], "structure": {"cell": {"a": 3.845, "b": 4.746, "c": 7.674}, "sites": [["La", "1a", 0, 0, 0], ["La", "1b", 0, 0.5, 0.4828], ["Ni", "1c", 0.5, 0, 0.2865], ["Au", "1c", 0.5, 0, 0.6227], ["Au", "1d", 0.5, 0.5, 0.1748], ["Au", "1d", 0.5, 0.5, 0.817]], "relaxed_in": "r²SCAN", "starting_structure": "a calculated one from the Alexandria database"}, "values": {"unscreened_plasma_energy_of_free_electrons_eV": 4.22, "least_unscreened_plasma_energy_over_polarisations_eV": 3.87, "polarisation_of_plasmon_and_onset": "along b", "lowest_plasmon_eV": 11.25, "interband_onset_eV": null, "reflectance_percent": {"450 nm": 50, "550 nm": 47, "633 nm": 52, "650 nm": 54}, "permittivity_at_633_nm": {"ε1": -3.5, "ε2": 13}, "interband_ε2": {"0.5 eV": 56, "0.75 eV": 37, "1 eV": 27, "1.25 eV": 24, "1.5 eV": 20, "2 eV": 13, "3 eV": 9.2, "5 eV": 6.5}, "plasmonic_quality_−ε1/ε2_at_633_nm": 0.27, "colour_CIELAB": {"L*": 75, "a*": 3, "b*": -1, "C*": 3}, "sunlight_absorbed_by_an_opaque_piece_percent": 42, "daylight_through_a_10_nm_film_percent": 33, "width_of_hyperbolic_range_eV": 0.0, "absorption_of_a_small_sphere_in_water_um2_per_um3": {"400 to 700 nm": 22, "700 to 1350 nm": 6.5}, "mean_interband_ε2_from_800_to_2500_nm": 31}, "ground_state": {"method": "r²SCAN", "program": "dft", "energy_above_hull_meV_per_atom": 44, "magnetic_order": "none"}, "notes_on_the_results": {"notes": ["The free electrons' plasma energy is 4.22 eV (3.9 along a, 4.5 along b and 4.3 along c). The plasmon is given for light polarised along b, where the crystal conducts best. That polarisation's ε₁ first rises through zero at 3.81 eV, but with an ε₂ of 6.4 that is too damped to count as a plasmon. The lowest zero that is sharp, or has little loss, is the plasmon at 11.25 eV.", "For light polarised along b, the ε₂ of the transitions between bands is already over 1 at 0.3 eV, the lowest energy that is looked at, so no onset is given. A clear window, in which it stays under 1 just above the plasmon, is looked for only where the plasmon lies under 5 eV.", "At 633 nm, by axis, ε is −1.0 + 11i along a, −3.8 + 12i along b and −5.7 + 16i along c. Depending on the polarisation, it reflects 45% along a, 53% along b and 58% along c, a contrast of 13 points.", "The absorption of a small sphere of it in water has no strong, clear peak between 0.5 and 5 eV, but rises to 58 μm² per μm³ by 5 eV. The sphere's plasmon needs ε₁ near −3.5 and a small ε₂.", "From 3.16 eV to 4.95 eV, ε₁ is negative for one polarisation and positive for another, and that is the widest of several such stretches. But to count as hyperbolic it has to be larger in size than ε₂ in both, and no such range is 0.05 eV wide. Within that stretch it comes nearest at 3.48 eV, where ε is 2.0 + 6.6i along a, −0.76 + 7.1i along b and −2.2 + 7.4i along c."]}, "run_times": {"this_property": ["r²SCAN single point with independent-particle optics (6 atoms, 448 k-points, 224-point k-mesh for the optics, 120 bands, k·p interpolation between the k-points): 65 s on 4 vCPUs (AMD EPYC)."]}}